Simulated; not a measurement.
{"formula": "ThTe3", "space_group": "P2_1/m", "property": "orbital make-up of the electronic states", "method": {"name": "r²SCAN+rVV10, with Löwdin's projections of the states", "program": "our DFT code", "known_error": "In our tests on 61 crystals, our DFT code and VASP agreed within 0.05 eV on a centre and 1 point on a share nine times in ten, but another choice of orbitals often changes a share by 10 to 60% of itself, and typically moves a centre by 0.1 eV, or by 0.3 for an early metal's d and 0.7 for a metal's p."}, "notes": ["Our DFT code projects the states on free atoms' orbitals, made orthogonal by Löwdin's method, and our own script averages over energy, so counts and shares are approximate.", "A shell's centre is the mean energy of the middle 80% of its filled states, over all its element's atoms, and its marks are the means around their 10% and 90% points. Its count includes its share of the bonds, so a formally empty shell has one too.", "Energies are from the valence-band top, and states are counted down to −12 eV, or −17 for Th 6d, Te 5s and Te 5p. A shell may have gaps between its marks, so its centre is a mean and needn't be a level. Weight in a distant band can pull a mark far out, and the centre too.", "The shares of the highest filled and the lowest empty state are means over any states that are degenerate with them. Those within 0.3 eV can differ, since a flatter band nearby can outweigh that state.", "In reality the 5f states of Th are much changed by spin–orbit coupling and by correlation, which are left out, so their figures are only a rough guide.", "The rest of the states lies in shells that aren't named, such as most elements' outer s, or in no orbital, as between the atoms. Most metals' empty p shells aren't projected on, so their neighbours' counts and shares take in part of that weight.", "The d shell of Th is wide enough to take in part of the neighbours' states, so its weight in the filled states can be too high.", "The f shell of Th is empty in the free atom, so its count is mixed in from other states, and its weight in the filled states depends much on the projection.", "r²SCAN puts the empty f levels of Th too low, so their share of the lowest empty states can be too high.", "These states are calculated without spin–orbit coupling, which would split Te 5p, Th 5f and Th 6d.", "The remaining notes are on the crystal's structure and ground state.", "Without spin–orbit coupling, a narrow gap in r²SCAN+rVV10 of a compound of Sb, Te, Hg or Tl can be too wide as well as too narrow.", "With spin–orbit coupling a gap in r²SCAN+rVV10 is usually too narrow, so it needn't be nearer the real one than the gap without."], "values": {"filled_shells": {"Th 6d": {"electrons_per_atom": 2.6, "centre_eV": null, "lower_mark_eV": null, "upper_mark_eV": -0.6}, "Th 5f": {"electrons_per_atom": 0.6, "centre_eV": -1.08, "lower_mark_eV": -4.2, "upper_mark_eV": -0.3}, "Te 5s": {"electrons_per_atom": 1.8, "centre_eV": -10.31, "lower_mark_eV": -11.8, "upper_mark_eV": -7.6}, "Te 5p": {"electrons_per_atom": 4.2, "centre_eV": -1.92, "lower_mark_eV": -3.8, "upper_mark_eV": -0.4}}, "shares_within_0.3_eV_of_the_valence_band_top_percent": {"Te 5p": 79, "Th 5f": 9, "Th 6d": 9, "Te 5s": 1, "the rest": 2}, "shares_within_0.3_eV_of_the_conduction_band_bottom_percent": {"Te 5p": 84, "Te 5s": 6, "Th 6d": 5, "Th 5f": 3, "the rest": 3}, "shares_of_the_highest_filled_state_percent": {"Te 5p": 80, "Th 5f": 13, "Th 6d": 5, "Te 5s": 1, "the rest": 2}, "shares_of_the_lowest_empty_state_percent": {"Te 5p": 83, "Te 5s": 7, "Th 6d": 6, "Th 5f": 2, "the rest": 2}}, "structure": {"cell": {"a": 6.216, "b": 4.414, "c": 10.506, "beta": 97.71}, "sites": [["Th", "2e", 0.2148, 0.25, 0.341], ["Te", "2e", 0.0549, 0.25, 0.8314], ["Te", "2e", 0.6137, 0.25, 0.8437], ["Te", "2e", 0.7351, 0.25, 0.4367]], "relaxed_in": "r²SCAN+rVV10", "starting_structure": "a calculated one from the Materials Project"}, "ground_state": {"method": "r²SCAN+rVV10", "program": "our DFT code", "energy_above_hull_meV_per_atom": 0, "magnetic_order": "none"}, "notes_on_the_results": {"notes": ["Part of Th 6d lies far down, among the s bands, which pull its lower mark down to −9.4 eV, and can pull its centre too, which comes out at −2.64 eV, so neither is given as a value."]}, "run_times": {"this_property": ["Our DFT code, r²SCAN+rVV10 single point with density of states (8 atoms, 105 k-points, 702-point k-mesh for the density of states): 28 s on 16 vCPUs (AMD EPYC)."]}}